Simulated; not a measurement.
{"formula": "Mg2CoIrGe2", "space_group": "Ibam", "property": "orbital make-up of the electronic states", "method": {"name": "r²SCAN, with Löwdin's projections of the states", "program": "our DFT code", "known_error": "In our tests on 61 crystals, our DFT code and VASP agreed within 0.05 eV on a centre and 1 point on a share nine times in ten, but another choice of orbitals often changes a share by 10 to 60% of itself, and typically moves a centre by 0.1 eV, or by 0.3 for an early metal's d and 0.7 for a metal's p."}, "notes": ["Our DFT code projects the states on free atoms' orbitals, made orthogonal by Löwdin's method, and our own script averages over energy, so counts and shares are approximate.", "A shell's centre is the mean energy of the middle 80% of its filled states, over all its element's atoms, and its marks are the means around their 10% and 90% points. Its count includes its share of the bonds, so a formally empty shell has one too.", "Energies are from the Fermi level, and states are counted down to −12 eV, or −17 for Ge 4s and Ge 4p. A shell may have gaps between its marks, so its centre is a mean and needn't be a level. Weight in a distant band can pull a mark far out, and the centre too.", "Densities of states are of both spins, and are converged to about 5%, except beside narrow peaks and in dips. Those at the Fermi level are averaged over about 0.1 eV, so beside a steep edge they take in its tail.", "The rest of the states lies in shells that aren't named, such as most elements' outer s, or in no orbital, as between the atoms. Most metals' empty p shells aren't projected on, so their neighbours' counts and shares take in part of that weight.", "These states are calculated without spin–orbit coupling, which would split Ir 5d.", "The remaining notes are on the crystal's structure and ground state.", "r²SCAN puts the magnetic metals Cr, Fe and Co too low in energy beside many of their compounds, so one that has been made can seem unstable, most of all where that element is among its competing phases.", "r²SCAN can give a metal moments that are too large, or that the real one lacks, and can choose the wrong order."], "caution": "The crystal's structure or ground state is in some doubt; see the notes after the results.", "structure": {"cell": {"a": 5.635, "b": 12.123, "c": 5.731}, "sites": [["Mg", "8j", 0.2465, 0.3425, 0], ["Co", "4a", 0, 0, 0.25], ["Ir", "4b", 0.5, 0, 0.25], ["Ge", "8j", 0.2309, 0.1152, 0]], "relaxed_in": "r²SCAN", "starting_structure": "a calculated one from the Alexandria database"}, "values": {"filled_shells": {"Co 3d": {"electrons_per_atom": 8.1, "centre_eV": -1.84, "lower_mark_eV": -3.8, "upper_mark_eV": -0.7}, "Ir 5d": {"electrons_per_atom": 8.3, "centre_eV": -3.49, "lower_mark_eV": -6.0, "upper_mark_eV": -1.4}, "Ge 4s": {"electrons_per_atom": 1.6, "centre_eV": -9.41, "lower_mark_eV": -11.0, "upper_mark_eV": -4.1}, "Ge 4p": {"electrons_per_atom": 3.5, "centre_eV": -3.76, "lower_mark_eV": -6.1, "upper_mark_eV": -1.1}}, "states_at_the_fermi_level_per_eV_per_atom": 0.43, "mean_states_per_eV_per_atom_in_ranges_from_the_fermi_level": {"−1.5 to 0 eV": 0.62, "−0.3 to 0 eV": 0.43, "0 to 0.3 eV": 0.44, "0 to 1.5 eV": 0.44}, "shares_at_the_fermi_level_percent": {"Ge 4p": 32, "Co 3d": 30, "Ir 5d": 14, "Ge 4s": 4, "the rest": 20}, "states_at_the_fermi_level_per_eV_per_atom_of_its_element": {"Co 3d": 0.78, "Ir 5d": 0.36, "Ge 4s": 0.047, "Ge 4p": 0.42}}, "ground_state": {"method": "r²SCAN", "program": "our DFT code", "energy_above_hull_meV_per_atom": 46, "magnetic_order": "antiferromagnetic", "kind_of_order_is_decided_in_this_method": false}, "notes_on_the_results": {"notes": ["Within 1.5 eV of the Fermi level the density of states, per eV and atom and averaged over about 0.1 eV, is highest (1.12) at −1.05 eV. It stays above half of that from −2.33 to −0.88 eV, which reaches beyond those 1.5 eV. Within 1.5 eV of the Fermi level it is lowest (0.28) at −0.60 eV.", "The remaining notes are on the crystal's structure and ground state.", "The magnetic order is undecided, since the lowest states are too close to rank with confidence."]}, "run_times": {"this_property": ["Our DFT code, r²SCAN single point with density of states (24 atoms, 7×7×7 k-mesh, 13×13×13 k-mesh for the density of states, spin-polarised): 5.2 min on 16 vCPUs (AMD EPYC)."]}}